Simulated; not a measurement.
{"material": "amorphous Al₀.₉Ge₀.₁O₁.₅₅ on GaN", "family": "amorphous insulators on GaN and silicon carbide", "design": {"channel": "GaN", "host": "Al", "guest": "Ge", "share": 0.1, "nitrogen": 0}, "what": "one periodic stack of amorphous Al₀.₉Ge₀.₁O₁.₅₅ and GaN(0001), with two interfaces", "formula": "Al46Ga120Ge5H18N120O88", "method": "Quenched from the melt with the learned potential PET-MAD, and partly relaxed in r²SCAN with the channel's inner planes held. The barriers use this stack's line-up, HSE06 edges for the channel, and dielectric-dependent PBE0 edges for the vibrating glass. The channel is two mirrored halves, whose backs are capped with hydrogen and face each other across a gap.", "check_against_measurements": {"summary": "Barriers for holes were compared with 18 photoemission values from three groups, mostly of simple oxides on GaN. A change of insulator within one group's values was 0.63 eV off, against 1.03 eV for predicting no change, but among the metal oxides alone it was hardly better than predicting no change. Barriers for electrons failed the same check (1.6 eV off, no better than no change), and oxynitrides, the interface's own dipole and the other properties are unchecked.", "properties": {"barrier for holes": {"bar": "missed, with an error in a change of 0.63 eV, where 0.5 was allowed and predicting no change gives 1.03", "least_change_taken_as_resolved": "0.65 eV"}}, "failed": {"barrier for electrons": "an error in a change of 1.63 eV, against a bar of 0.50 and 1.60 for predicting no change"}}, "known_limit": "Against 12 measured cases on GaN and SiC, ten of this method's conduction edges were within about 0.8 eV, as often high as low. MgO's was about 3 eV too low, and that of an oxide of Al and Ti 1.5 eV too high. So a change in the barrier for electrons between insulators was no better than predicting none.", "caveats": ["By our own rule, a cell is partly crystallised if its cations' strongest Bragg peak is over half a perfect crystal's. Glassy ones have 0.15 to 0.4 of it, and some lie between.", "The hybrid's gaps of these glasses can miss those of real films by about 2 eV either way. Silica's is 9.9 eV against a measured 8.9 (Afanas'ev and Stesmans, 2000), and MgO's barriers on GaN are 2.3 eV for holes and 0.1 for electrons, against a measured 1.2 and 2.8 (Supardan and colleagues, 2019)."], "against_photoemission": "This very pair wasn't compared. In the check's Al₂O₃ on GaN, the insulator's conduction edge over the channel's valence edge is 0.13 eV above the median of 3 series of measurements (whose values span 0.8 eV), and the barrier for holes is within 0.1 eV of the median of 2 series of measurements (whose values span 0.8 eV). This design may miss by another amount.", "quench_ps": 13.8, "partly_crystallised": false, "strongest_bragg_peak_of_the_cations": 0.222, "barriers_ev": {"electrons": 2.035, "holes": 1.82}, "r2scan_gap_at_one_k_point_ev": 2.212, "largest_force_left_ev_angstrom": 0.116, "structure_from_learned_potential": {"lattice_angstrom": [[9.567, 5.524, 0.0], [-9.567, 5.524, 0.0], [0.0, 0.0, 45.942]], "sites_fractional": [["Ga", 0.0074, 0.5017, 0.6106], ["Ga", 0.165, 0.8406, 0.6124], ["Ga", 0.9988, 0.0024, 0.6101], ["Ga", 0.1664, 0.3325, 0.6106], ["Ga", 0.337, 0.6719, 0.6092], ["Ga", 0.3291, 0.1674, 0.6103], ["Ga", 0.5042, 0.5015, 0.6087], ["Ga", 0.6621, 0.8317, 0.6085], ["Ga", 0.4979, 0.0, 0.6114], ["Ga", 0.6739, 0.3384, 0.6125], ["Ga", 0.8399, 0.6725, 0.6098], ["Ga", 0.8329, 0.1679, 0.611], ["N", 0.169, 0.6732, 0.5978], ["N", 0.3325, 0.0026, 0.5971], ["N", 0.1639, 0.1682, 0.5957], ["N", 0.3353, 0.5006, 0.5964], ["N", 0.5001, 0.8357, 0.5954], ["N", 0.5037, 0.3329, 0.5979], ["N", 0.67, 0.6673, 0.5956], ["N", 0.8288, 0.0012, 0.5965], ["N", 0.6659, 0.17, 0.5978], ["N", 0.8391, 0.503, 0.5977], ["N", 0.0016, 0.8376, 0.5953], ["N", 0.0008, 0.3335, 0.5965], ["Ga", 0.1668, 0.6682, 0.5547], ["Ga", 0.3328, 0.9998, 0.5547], ["Ga", 0.166, 0.1668, 0.5539], ["Ga", 0.3333, 0.4998, 0.5541], ["Ga", 0.5001, 0.8339, 0.5536], ["Ga", 0.5006, 0.3325, 0.5546], ["Ga", 0.6676, 0.6669, 0.5536], ["Ga", 0.8332, 0.0006, 0.5542], ["Ga", 0.6663, 0.167, 0.5549], ["Ga", 0.8339, 0.5001, 0.5546], ["Ga", 0.0008, 0.8341, 0.5539], ["Ga", 0.0002, 0.333, 0.5542], ["N", 0.0, 0.5, 0.5403], ["N", 0.1667, 0.8333, 0.5403], ["N", 0.0, 0.0, 0.5403], ["N", 0.1667, 0.3333, 0.5403], ["N", 0.3333, 0.6667, 0.5403], ["N", 0.3333, 0.1667, 0.5403], ["N", 0.5, 0.5, 0.5403], ["N", 0.6667, 0.8333, 0.5403], ["N", 0.5, 0.0, 0.5403], ["N", 0.6667, 0.3333, 0.5403], ["N", 0.8333, 0.6667, 0.5403], ["N", 0.8333, 0.1667, 0.5403], ["Ga", 0.0, 0.5, 0.4977], ["Ga", 0.1667, 0.8333, 0.4977], ["Ga", 0.0, 0.0, 0.4977], ["Ga", 0.1667, 0.3333, 0.4977], ["Ga", 0.3333, 0.6667, 0.4977], ["Ga", 0.3333, 0.1667, 0.4977], ["Ga", 0.5, 0.5, 0.4977], ["Ga", 0.6667, 0.8333, 0.4977], ["Ga", 0.5, 0.0, 0.4977], ["Ga", 0.6667, 0.3333, 0.4977], ["Ga", 0.8333, 0.6667, 0.4977], ["Ga", 0.8333, 0.1667, 0.4977], ["N", 0.1667, 0.6667, 0.4837], ["N", 0.3333, 1.0, 0.4837], ["N", 0.1667, 0.1667, 0.4837], ["N", 0.3333, 0.5, 0.4837], ["N", 0.5, 0.8333, 0.4837], ["N", 0.5, 0.3333, 0.4837], ["N", 0.6667, 0.6667, 0.4837], ["N", 0.8333, 1.0, 0.4837], ["N", 0.6667, 0.1667, 0.4837], ["N", 0.8333, 0.5, 0.4837], ["N", 0.0, 0.8333, 0.4837], ["N", 1.0, 0.3333, 0.4837], ["Ga", 0.1667, 0.6667, 0.4411], ["Ga", 0.3333, 1.0, 0.4411], ["Ga", 0.1667, 0.1667, 0.4411], ["Ga", 0.3333, 0.5, 0.4411], ["Ga", 0.5, 0.8333, 0.4411], ["Ga", 0.5, 0.3333, 0.4411], ["Ga", 0.6667, 0.6667, 0.4411], ["Ga", 0.8333, 1.0, 0.4411], ["Ga", 0.6667, 0.1667, 0.4411], ["Ga", 0.8333, 0.5, 0.4411], ["Ga", 0.0, 0.8333, 0.4411], ["Ga", 1.0, 0.3333, 0.4411], ["N", 0.0, 0.5, 0.4272], ["N", 0.1667, 0.8333, 0.4272], ["N", 0.0, 0.0, 0.4272], ["N", 0.1667, 0.3333, 0.4272], ["N", 0.3333, 0.6667, 0.4272], ["N", 0.3333, 0.1667, 0.4272], ["N", 0.5, 0.5, 0.4272], ["N", 0.6667, 0.8333, 0.4272], ["N", 0.5, 0.0, 0.4272], ["N", 0.6667, 0.3333, 0.4272], ["N", 0.8333, 0.6667, 0.4272], ["N", 0.8333, 0.1667, 0.4272], ["Ga", 0.0, 0.5, 0.3846], ["Ga", 0.1667, 0.8333, 0.3846], ["Ga", 0.0, 0.0, 0.3846], ["Ga", 0.1667, 0.3333, 0.3846], ["Ga", 0.3333, 0.6667, 0.3846], ["Ga", 0.3333, 0.1667, 0.3846], ["Ga", 0.5, 0.5, 0.3846], ["Ga", 0.6667, 0.8333, 0.3846], ["Ga", 0.5, 0.0, 0.3846], ["Ga", 0.6667, 0.3333, 0.3846], ["Ga", 0.8333, 0.6667, 0.3846], ["Ga", 0.8333, 0.1667, 0.3846], ["N", 0.1667, 0.6667, 0.3707], ["N", 0.3333, 1.0, 0.3707], ["N", 0.1667, 0.1667, 0.3707], ["N", 0.3333, 0.5, 0.3707], ["N", 0.5, 0.8333, 0.3707], ["N", 0.5, 0.3333, 0.3707], ["N", 0.6667, 0.6667, 0.3707], ["N", 0.8333, 1.0, 0.3707], ["N", 0.6667, 0.1667, 0.3707], ["N", 0.8333, 0.5, 0.3707], ["N", 0.0, 0.8333, 0.3707], ["N", 1.0, 0.3333, 0.3707], ["H", 0.3333, 1.0, 0.3485], ["H", 0.1667, 0.1667, 0.3485], ["H", 0.3333, 0.5, 0.3485], ["H", 0.5, 0.8333, 0.3485], ["H", 0.6667, 0.6667, 0.3485], ["H", 0.6667, 0.1667, 0.3485], ["H", 0.8333, 0.5, 0.3485], ["H", 0.0, 0.8333, 0.3485], ["H", 1.0, 0.3333, 0.3485], ["Ga", 0.0012, 0.5072, 0.0016], ["Ga", 0.1661, 0.8345, 0.0006], ["Ga", 0.0009, 0.9998, 0.001], ["Ga", 0.1711, 0.3385, 0.9989], ["Ga", 0.3305, 0.6703, 0.9999], ["Ga", 0.3343, 0.1638, 0.9986], ["Ga", 0.4964, 0.5045, 0.9987], ["Ga", 0.6736, 0.8339, 0.0008], ["Ga", 0.5112, 0.0104, 0.0004], ["Ga", 0.6705, 0.336, 0.0022], ["Ga", 0.8316, 0.6608, 0.9991], ["Ga", 0.8371, 0.1665, 0.004], ["N", 0.1699, 0.6727, 0.0154], ["N", 0.3368, 1.0, 0.0138], ["N", 0.1693, 0.1685, 0.0129], ["N", 0.3336, 0.5052, 0.0142], ["N", 0.5044, 0.8366, 0.0118], ["N", 0.4978, 0.3349, 0.0117], ["N", 0.6663, 0.664, 0.0141], ["N", 0.8374, 0.9994, 0.0158], ["N", 0.6728, 0.1714, 0.0167], ["N", 0.8336, 0.5019, 0.0162], ["N", 0.9975, 0.831, 0.0132], ["N", 0.0046, 0.339, 0.0133], ["Ga", 0.1675, 0.6677, 0.0571], ["Ga", 0.3339, 0.0, 0.0563], ["Ga", 0.1675, 0.1673, 0.056], ["Ga", 0.3337, 0.5007, 0.0564], ["Ga", 0.5005, 0.8337, 0.0558], ["Ga", 0.4994, 0.3337, 0.0557], ["Ga", 0.6667, 0.6657, 0.0563], ["Ga", 0.8338, 0.9992, 0.0576], ["Ga", 0.6672, 0.1673, 0.0579], ["Ga", 0.8336, 0.5009, 0.0574], ["Ga", 0.9992, 0.8322, 0.0563], ["Ga", 0.0016, 0.3351, 0.0564], ["N", 0.0, 0.5, 0.0705], ["N", 0.1667, 0.8333, 0.0705], ["N", 0.0, 0.0, 0.0705], ["N", 0.1667, 0.3333, 0.0705], ["N", 0.3333, 0.6667, 0.0705], ["N", 0.3333, 0.1667, 0.0705], ["N", 0.5, 0.5, 0.0705], ["N", 0.6667, 0.8333, 0.0705], ["N", 0.5, 0.0, 0.0705], ["N", 0.6667, 0.3333, 0.0705], ["N", 0.8333, 0.6667, 0.0705], ["N", 0.8333, 0.1667, 0.0705], ["Ga", 0.0, 0.5, 0.1131], ["Ga", 0.1667, 0.8333, 0.1131], ["Ga", 0.0, 0.0, 0.1131], ["Ga", 0.1667, 0.3333, 0.1131], ["Ga", 0.3333, 0.6667, 0.1131], ["Ga", 0.3333, 0.1667, 0.1131], ["Ga", 0.5, 0.5, 0.1131], ["Ga", 0.6667, 0.8333, 0.1131], ["Ga", 0.5, 0.0, 0.1131], ["Ga", 0.6667, 0.3333, 0.1131], ["Ga", 0.8333, 0.6667, 0.1131], ["Ga", 0.8333, 0.1667, 0.1131], ["N", 0.1667, 0.6667, 0.127], ["N", 0.3333, 1.0, 0.127], ["N", 0.1667, 0.1667, 0.127], ["N", 0.3333, 0.5, 0.127], ["N", 0.5, 0.8333, 0.127], ["N", 0.5, 0.3333, 0.127], ["N", 0.6667, 0.6667, 0.127], ["N", 0.8333, 1.0, 0.127], ["N", 0.6667, 0.1667, 0.127], ["N", 0.8333, 0.5, 0.127], ["N", 0.0, 0.8333, 0.127], ["N", 1.0, 0.3333, 0.127], ["Ga", 0.1667, 0.6667, 0.1696], ["Ga", 0.3333, 1.0, 0.1696], ["Ga", 0.1667, 0.1667, 0.1696], ["Ga", 0.3333, 0.5, 0.1696], ["Ga", 0.5, 0.8333, 0.1696], ["Ga", 0.5, 0.3333, 0.1696], ["Ga", 0.6667, 0.6667, 0.1696], ["Ga", 0.8333, 1.0, 0.1696], ["Ga", 0.6667, 0.1667, 0.1696], ["Ga", 0.8333, 0.5, 0.1696], ["Ga", 0.0, 0.8333, 0.1696], ["Ga", 1.0, 0.3333, 0.1696], ["N", 0.0, 0.5, 0.1835], ["N", 0.1667, 0.8333, 0.1835], ["N", 0.0, 0.0, 0.1835], ["N", 0.1667, 0.3333, 0.1835], ["N", 0.3333, 0.6667, 0.1835], ["N", 0.3333, 0.1667, 0.1835], ["N", 0.5, 0.5, 0.1835], ["N", 0.6667, 0.8333, 0.1835], ["N", 0.5, 0.0, 0.1835], ["N", 0.6667, 0.3333, 0.1835], ["N", 0.8333, 0.6667, 0.1835], ["N", 0.8333, 0.1667, 0.1835], ["Ga", 0.0, 0.5, 0.2261], ["Ga", 0.1667, 0.8333, 0.2261], ["Ga", 0.0, 0.0, 0.2261], ["Ga", 0.1667, 0.3333, 0.2261], ["Ga", 0.3333, 0.6667, 0.2261], ["Ga", 0.3333, 0.1667, 0.2261], ["Ga", 0.5, 0.5, 0.2261], ["Ga", 0.6667, 0.8333, 0.2261], ["Ga", 0.5, 0.0, 0.2261], ["Ga", 0.6667, 0.3333, 0.2261], ["Ga", 0.8333, 0.6667, 0.2261], ["Ga", 0.8333, 0.1667, 0.2261], ["N", 0.1667, 0.6667, 0.2401], ["N", 0.3333, 1.0, 0.2401], ["N", 0.1667, 0.1667, 0.2401], ["N", 0.3333, 0.5, 0.2401], ["N", 0.5, 0.8333, 0.2401], ["N", 0.5, 0.3333, 0.2401], ["N", 0.6667, 0.6667, 0.2401], ["N", 0.8333, 1.0, 0.2401], ["N", 0.6667, 0.1667, 0.2401], ["N", 0.8333, 0.5, 0.2401], ["N", 0.0, 0.8333, 0.2401], ["N", 1.0, 0.3333, 0.2401], ["H", 0.3333, 1.0, 0.2623], ["H", 0.1667, 0.1667, 0.2623], ["H", 0.3333, 0.5, 0.2623], ["H", 0.5, 0.8333, 0.2623], ["H", 0.6667, 0.6667, 0.2623], ["H", 0.6667, 0.1667, 0.2623], ["H", 0.8333, 0.5, 0.2623], ["H", 0.0, 0.8333, 0.2623], ["H", 1.0, 0.3333, 0.2623], ["Al", 0.9853, 0.7631, 0.6795], ["O", 0.3379, 0.4993, 0.6881], ["O", 0.6904, 0.6725, 0.9069], ["O", 0.6734, 0.6197, 0.8075], ["O", 0.9291, 0.8281, 0.7826], ["O", 0.7148, 0.3485, 0.9637], ["O", 0.1807, 0.0281, 0.9068], ["O", 0.2849, 0.6584, 0.9598], ["Al", 0.2581, 0.9026, 0.7234], ["O", 0.6861, 0.157, 0.9109], ["Al", 0.0185, 0.4586, 0.9009], ["Ge", 0.1795, 0.4594, 0.7573], ["O", 0.1782, 0.9425, 0.7931], ["Al", 0.3335, 0.5471, 0.9391], ["O", 0.946, 0.5984, 0.6959], ["Al", 0.4321, 0.0674, 0.9382], ["O", 0.3885, 0.9069, 0.9223], ["O", 0.1708, 0.8383, 0.8619], ["O", 0.6123, 0.2783, 0.7229], ["O", 0.4632, 0.6937, 0.9162], ["O", 0.4804, 0.9672, 0.6493], ["O", 0.9019, 0.3741, 0.9317], ["Al", 0.6317, 0.0064, 0.8505], ["Al", 0.3901, 0.284, 0.7877], ["O", 0.3931, 0.4001, 0.8161], ["Al", 0.9153, 0.4584, 0.786], ["O", 0.8239, 0.1315, 0.9645], ["Ge", 0.8077, 0.1549, 0.6858], ["O", 0.6447, 0.0594, 0.7006], ["O", 0.0645, 0.5352, 0.8626], ["Al", 0.1639, 0.9852, 0.8667], ["O", 0.1824, 0.1576, 0.6962], ["Al", 0.8191, 0.8432, 0.6609], ["O", 0.7273, 0.8352, 0.962], ["O", 0.4662, 0.3407, 0.7538], ["O", 0.7096, 0.388, 0.6546], ["Ge", 0.706, 0.5487, 0.8789], ["O", 0.9102, 0.0952, 0.7006], ["O", 0.4798, 0.2005, 0.9117], ["O", 0.4375, 0.3171, 0.6923], ["Al", 0.0552, 0.7714, 0.7812], ["O", 0.8296, 0.2056, 0.65], ["O", 0.1749, 0.4705, 0.9144], ["O", 0.3396, 0.6074, 0.7503], ["O", 0.9648, 0.9912, 0.6488], ["O", 0.6739, 0.529, 0.7039], ["O", 0.8067, 0.0592, 0.8599], ["O", 0.8695, 0.6491, 0.8648], ["O", 0.3744, 0.8355, 0.7106], ["O", 0.5206, 0.5066, 0.65], ["Al", 0.331, 0.2003, 0.8985], ["Al", 0.5223, 0.5745, 0.8242], ["O", 0.7177, 0.9561, 0.9158], ["O", 0.0276, 0.4775, 0.7526], ["O", 0.2043, 0.1925, 0.7922], ["Al", 0.0395, 0.6769, 0.8704], ["O", 0.8596, 0.3247, 0.7024], ["O", 0.0206, 0.0344, 0.7488], ["Al", 0.4777, 0.9771, 0.6858], ["O", 0.2069, 0.3664, 0.9599], ["Al", 0.8289, 0.1343, 0.8957], ["Al", 0.8435, 0.4978, 0.9425], ["Al", 0.1937, 0.5091, 0.6679], ["O", 0.4021, 0.8811, 0.7826], ["O", 0.0054, 0.0013, 0.9592], ["Al", 0.5919, 0.4268, 0.674], ["Al", 0.2917, 0.3145, 0.6743], ["Al", 0.4877, 0.2071, 0.8426], ["O", 0.1398, 0.8635, 0.6514], ["O", 0.3456, 0.6525, 0.6491], ["O", 0.3473, 0.0552, 0.7474], ["O", 0.9993, 0.6225, 0.8001], ["Al", 0.431, 0.2035, 0.7216], ["Al", 0.49, 0.6417, 0.666], ["Al", 0.7553, 0.2738, 0.7372], ["Al", 0.6913, 0.6916, 0.7143], ["O", 0.1585, 0.846, 0.9588], ["O", 0.1185, 0.8918, 0.702], ["Al", 0.9813, 0.3734, 0.844], ["O", 0.9242, 0.0598, 0.8025], ["O", 0.6063, 0.3671, 0.862], ["Al", 0.6484, 0.4515, 0.7412], ["Al", 0.1389, 0.299, 0.9244], ["O", 0.8521, 0.7011, 0.6498], ["Al", 0.7449, 0.2199, 0.9471], ["O", 0.649, 0.7954, 0.649], ["O", 0.7812, 0.1622, 0.7588], ["O", 0.1287, 0.7567, 0.746], ["O", 0.4936, 0.5569, 0.9593], ["O", 0.456, 0.6867, 0.8168], ["Ge", 0.5151, 0.827, 0.7941], ["Al", 0.2136, 0.0262, 0.674], ["Al", 0.1537, 0.6942, 0.9436], ["O", 0.6382, 0.9918, 0.8127], ["Al", 0.2046, 0.3256, 0.814], ["O", 0.7811, 0.4249, 0.7595], ["O", 0.5796, 0.13, 0.8587], ["O", 0.9719, 0.1506, 0.9177], ["Al", 0.0553, 0.0163, 0.7853], ["O", 0.0029, 0.5806, 0.9658], ["O", 0.5669, 0.5879, 0.8619], ["O", 0.1492, 0.3244, 0.7335], ["O", 0.0285, 0.4957, 0.6513], ["O", 0.6731, 0.8572, 0.7744], ["O", 0.3719, 0.0551, 0.6945], ["Al", 0.3663, 0.6637, 0.7142], ["Al", 0.8494, 0.0057, 0.944], ["Al", 0.6677, 0.6682, 0.9452], ["O", 0.4484, 0.1733, 0.8047], ["O", 0.3277, 0.1505, 0.8611], ["O", 0.6924, 0.6347, 0.7496], ["O", 0.1752, 0.3492, 0.651], ["O", 0.5588, 0.0809, 0.9629], ["O", 0.3152, 0.1137, 0.9586], ["Al", 0.3544, 0.0092, 0.7841], ["O", 0.7886, 0.6204, 0.9589], ["Al", 0.6399, 0.2676, 0.8909], ["O", 0.846, 0.8073, 0.6965], ["Al", 0.9579, 0.0919, 0.8404], ["Ge", 0.0598, 0.1501, 0.7217], ["Al", 0.8765, 0.4429, 0.6734], ["Al", 0.7781, 0.0499, 0.7845], ["Al", 0.7483, 0.7383, 0.7806], ["O", 0.5487, 0.8543, 0.8729], ["O", 0.0501, 0.6378, 0.9109], ["O", 0.1688, 0.434, 0.7942], ["Al", 0.1465, 0.9892, 0.9439], ["Al", 0.5731, 0.7119, 0.8865], ["O", 0.2932, 0.3227, 0.9094], ["O", 0.9026, 0.3039, 0.8788], ["O", 0.2934, 0.1736, 0.649], ["O", 0.7344, 0.4487, 0.9078], ["Al", 0.525, 0.8822, 0.9119], ["O", 0.0352, 0.0017, 0.8506], ["O", 0.1783, 0.5818, 0.7022], ["O", 0.0791, 0.2781, 0.8416], ["O", 0.8806, 0.3363, 0.8132], ["Al", 0.06, 0.6027, 0.7243], ["O", 0.5499, 0.7152, 0.7024]]}, "structure_after_r2scan": {"lattice_angstrom": [[9.567, 5.524, 0.0], [-9.567, 5.524, 0.0], [0.0, 0.0, 45.942]], "sites_fractional": [["Ga", 0.0054, 0.4986, 0.6107], ["Ga", 0.1634, 0.8379, 0.6126], ["Ga", 0.997, 0.9998, 0.6103], ["Ga", 0.1649, 0.3297, 0.6107], ["Ga", 0.3352, 0.669, 0.6094], ["Ga", 0.3275, 0.1643, 0.6105], ["Ga", 0.503, 0.499, 0.6089], ["Ga", 0.6608, 0.8293, 0.6087], ["Ga", 0.4968, 0.9975, 0.6115], ["Ga", 0.6727, 0.3361, 0.6125], ["Ga", 0.8387, 0.6708, 0.6099], ["Ga", 0.8314, 0.1653, 0.6112], ["N", 0.1672, 0.6702, 0.5979], ["N", 0.3312, 1.0, 0.5972], ["N", 0.1626, 0.1655, 0.5959], ["N", 0.3341, 0.4982, 0.5965], ["N", 0.4987, 0.8329, 0.5956], ["N", 0.5024, 0.3305, 0.5981], ["N", 0.6687, 0.665, 0.5957], ["N", 0.8273, 0.9989, 0.5966], ["N", 0.6649, 0.1678, 0.5979], ["N", 0.8378, 0.5011, 0.5978], ["N", 0.0006, 0.8357, 0.5954], ["N", 0.9995, 0.331, 0.5966], ["Ga", 0.1667, 0.6681, 0.5548], ["Ga", 0.3327, 0.9996, 0.5549], ["Ga", 0.1658, 0.1666, 0.5541], ["Ga", 0.3331, 0.4995, 0.5542], ["Ga", 0.5, 0.8338, 0.5538], ["Ga", 0.5006, 0.3324, 0.5548], ["Ga", 0.6675, 0.6668, 0.5537], ["Ga", 0.833, 0.0005, 0.5543], ["Ga", 0.6662, 0.1668, 0.555], ["Ga", 0.834, 0.5002, 0.5547], ["Ga", 0.0007, 0.8341, 0.554], ["Ga", 0.0001, 0.3328, 0.5544], ["N", 0.0, 0.5, 0.5403], ["N", 0.1667, 0.8333, 0.5403], ["N", 0.0, 0.0, 0.5403], ["N", 0.1667, 0.3333, 0.5403], ["N", 0.3333, 0.6667, 0.5403], ["N", 0.3333, 0.1667, 0.5403], ["N", 0.5, 0.5, 0.5403], ["N", 0.6667, 0.8333, 0.5403], ["N", 0.5, 0.0, 0.5403], ["N", 0.6667, 0.3333, 0.5403], ["N", 0.8333, 0.6667, 0.5403], ["N", 0.8333, 0.1667, 0.5403], ["Ga", 0.0, 0.5, 0.4977], ["Ga", 0.1667, 0.8333, 0.4977], ["Ga", 0.0, 0.0, 0.4977], ["Ga", 0.1667, 0.3333, 0.4977], ["Ga", 0.3333, 0.6667, 0.4977], ["Ga", 0.3333, 0.1667, 0.4977], ["Ga", 0.5, 0.5, 0.4977], ["Ga", 0.6667, 0.8333, 0.4977], ["Ga", 0.5, 0.0, 0.4977], ["Ga", 0.6667, 0.3333, 0.4977], ["Ga", 0.8333, 0.6667, 0.4977], ["Ga", 0.8333, 0.1667, 0.4977], ["N", 0.1667, 0.6667, 0.4837], ["N", 0.3333, 1.0, 0.4837], ["N", 0.1667, 0.1667, 0.4837], ["N", 0.3333, 0.5, 0.4837], ["N", 0.5, 0.8333, 0.4837], ["N", 0.5, 0.3333, 0.4837], ["N", 0.6667, 0.6667, 0.4837], ["N", 0.8333, 1.0, 0.4837], ["N", 0.6667, 0.1667, 0.4837], ["N", 0.8333, 0.5, 0.4837], ["N", 0.0, 0.8333, 0.4837], ["N", 1.0, 0.3333, 0.4837], ["Ga", 0.1667, 0.6667, 0.4411], ["Ga", 0.3333, 1.0, 0.4411], ["Ga", 0.1667, 0.1667, 0.4411], ["Ga", 0.3333, 0.5, 0.4411], ["Ga", 0.5, 0.8333, 0.4411], ["Ga", 0.5, 0.3333, 0.4411], ["Ga", 0.6667, 0.6667, 0.4411], ["Ga", 0.8333, 1.0, 0.4411], ["Ga", 0.6667, 0.1667, 0.4411], ["Ga", 0.8333, 0.5, 0.4411], ["Ga", 0.0, 0.8333, 0.4411], ["Ga", 1.0, 0.3333, 0.4411], ["N", 0.0, 0.5, 0.4272], ["N", 0.1667, 0.8333, 0.4272], ["N", 0.0, 0.0, 0.4272], ["N", 0.1667, 0.3333, 0.4272], ["N", 0.3333, 0.6667, 0.4272], ["N", 0.3333, 0.1667, 0.4272], ["N", 0.5, 0.5, 0.4272], ["N", 0.6667, 0.8333, 0.4272], ["N", 0.5, 0.0, 0.4272], ["N", 0.6667, 0.3333, 0.4272], ["N", 0.8333, 0.6667, 0.4272], ["N", 0.8333, 0.1667, 0.4272], ["Ga", 0.0, 0.5, 0.3846], ["Ga", 0.1667, 0.8333, 0.3846], ["Ga", 0.0, 0.0, 0.3846], ["Ga", 0.1667, 0.3333, 0.3846], ["Ga", 0.3333, 0.6667, 0.3846], ["Ga", 0.3333, 0.1667, 0.3846], ["Ga", 0.5, 0.5, 0.3846], ["Ga", 0.6667, 0.8333, 0.3846], ["Ga", 0.5, 0.0, 0.3846], ["Ga", 0.6667, 0.3333, 0.3846], ["Ga", 0.8333, 0.6667, 0.3846], ["Ga", 0.8333, 0.1667, 0.3846], ["N", 0.1667, 0.6667, 0.3707], ["N", 0.3333, 1.0, 0.3707], ["N", 0.1667, 0.1667, 0.3707], ["N", 0.3333, 0.5, 0.3707], ["N", 0.5, 0.8333, 0.3707], ["N", 0.5, 0.3333, 0.3707], ["N", 0.6667, 0.6667, 0.3707], ["N", 0.8333, 1.0, 0.3707], ["N", 0.6667, 0.1667, 0.3707], ["N", 0.8333, 0.5, 0.3707], ["N", 0.0, 0.8333, 0.3707], ["N", 1.0, 0.3333, 0.3707], ["H", 0.3333, 1.0, 0.3485], ["H", 0.1667, 0.1667, 0.3485], ["H", 0.3333, 0.5, 0.3485], ["H", 0.5, 0.8333, 0.3485], ["H", 0.6667, 0.6667, 0.3485], ["H", 0.6667, 0.1667, 0.3485], ["H", 0.8333, 0.5, 0.3485], ["H", 0.0, 0.8333, 0.3485], ["H", 1.0, 0.3333, 0.3485], ["Ga", 0.9998, 0.506, 0.0013], ["Ga", 0.1648, 0.8328, 0.0001], ["Ga", 0.9995, 0.9982, 0.0005], ["Ga", 0.1701, 0.3371, 0.9984], ["Ga", 0.3288, 0.6686, 0.9995], ["Ga", 0.3329, 0.1622, 0.998], ["Ga", 0.4953, 0.5033, 0.9985], ["Ga", 0.6723, 0.8322, 0.0005], ["Ga", 0.5097, 0.0093, 0.0002], ["Ga", 0.6697, 0.3347, 0.0019], ["Ga", 0.8305, 0.6596, 0.9987], ["Ga", 0.8357, 0.1647, 0.0036], ["N", 0.1687, 0.6716, 0.0152], ["N", 0.3352, 0.9987, 0.0135], ["N", 0.1682, 0.167, 0.0126], ["N", 0.3325, 0.504, 0.0139], ["N", 0.5031, 0.8353, 0.0116], ["N", 0.4966, 0.3333, 0.0115], ["N", 0.6656, 0.6628, 0.014], ["N", 0.8362, 0.9978, 0.0155], ["N", 0.6719, 0.1702, 0.0164], ["N", 0.8326, 0.5012, 0.016], ["N", 0.9967, 0.8299, 0.0131], ["N", 0.0036, 0.3376, 0.0131], ["Ga", 0.1674, 0.6677, 0.0569], ["Ga", 0.3337, 0.9999, 0.0561], ["Ga", 0.1673, 0.1672, 0.0557], ["Ga", 0.3335, 0.5007, 0.0561], ["Ga", 0.5003, 0.8336, 0.0556], ["Ga", 0.4992, 0.3337, 0.0555], ["Ga", 0.6667, 0.6656, 0.0561], ["Ga", 0.8338, 0.9992, 0.0573], ["Ga", 0.6671, 0.1672, 0.0577], ["Ga", 0.8334, 0.5008, 0.0572], ["Ga", 0.999, 0.832, 0.0561], ["Ga", 0.0015, 0.335, 0.0562], ["N", 0.0, 0.5, 0.0705], ["N", 0.1667, 0.8333, 0.0705], ["N", 0.0, 0.0, 0.0705], ["N", 0.1667, 0.3333, 0.0705], ["N", 0.3333, 0.6667, 0.0705], ["N", 0.3333, 0.1667, 0.0705], ["N", 0.5, 0.5, 0.0705], ["N", 0.6667, 0.8333, 0.0705], ["N", 0.5, 0.0, 0.0705], ["N", 0.6667, 0.3333, 0.0705], ["N", 0.8333, 0.6667, 0.0705], ["N", 0.8333, 0.1667, 0.0705], ["Ga", 0.0, 0.5, 0.1131], ["Ga", 0.1667, 0.8333, 0.1131], ["Ga", 0.0, 0.0, 0.1131], ["Ga", 0.1667, 0.3333, 0.1131], ["Ga", 0.3333, 0.6667, 0.1131], ["Ga", 0.3333, 0.1667, 0.1131], ["Ga", 0.5, 0.5, 0.1131], ["Ga", 0.6667, 0.8333, 0.1131], ["Ga", 0.5, 0.0, 0.1131], ["Ga", 0.6667, 0.3333, 0.1131], ["Ga", 0.8333, 0.6667, 0.1131], ["Ga", 0.8333, 0.1667, 0.1131], ["N", 0.1667, 0.6667, 0.127], ["N", 0.3333, 1.0, 0.127], ["N", 0.1667, 0.1667, 0.127], ["N", 0.3333, 0.5, 0.127], ["N", 0.5, 0.8333, 0.127], ["N", 0.5, 0.3333, 0.127], ["N", 0.6667, 0.6667, 0.127], ["N", 0.8333, 1.0, 0.127], ["N", 0.6667, 0.1667, 0.127], ["N", 0.8333, 0.5, 0.127], ["N", 0.0, 0.8333, 0.127], ["N", 1.0, 0.3333, 0.127], ["Ga", 0.1667, 0.6667, 0.1696], ["Ga", 0.3333, 1.0, 0.1696], ["Ga", 0.1667, 0.1667, 0.1696], ["Ga", 0.3333, 0.5, 0.1696], ["Ga", 0.5, 0.8333, 0.1696], ["Ga", 0.5, 0.3333, 0.1696], ["Ga", 0.6667, 0.6667, 0.1696], ["Ga", 0.8333, 1.0, 0.1696], ["Ga", 0.6667, 0.1667, 0.1696], ["Ga", 0.8333, 0.5, 0.1696], ["Ga", 0.0, 0.8333, 0.1696], ["Ga", 1.0, 0.3333, 0.1696], ["N", 0.0, 0.5, 0.1835], ["N", 0.1667, 0.8333, 0.1835], ["N", 0.0, 0.0, 0.1835], ["N", 0.1667, 0.3333, 0.1835], ["N", 0.3333, 0.6667, 0.1835], ["N", 0.3333, 0.1667, 0.1835], ["N", 0.5, 0.5, 0.1835], ["N", 0.6667, 0.8333, 0.1835], ["N", 0.5, 0.0, 0.1835], ["N", 0.6667, 0.3333, 0.1835], ["N", 0.8333, 0.6667, 0.1835], ["N", 0.8333, 0.1667, 0.1835], ["Ga", 0.0, 0.5, 0.2261], ["Ga", 0.1667, 0.8333, 0.2261], ["Ga", 0.0, 0.0, 0.2261], ["Ga", 0.1667, 0.3333, 0.2261], ["Ga", 0.3333, 0.6667, 0.2261], ["Ga", 0.3333, 0.1667, 0.2261], ["Ga", 0.5, 0.5, 0.2261], ["Ga", 0.6667, 0.8333, 0.2261], ["Ga", 0.5, 0.0, 0.2261], ["Ga", 0.6667, 0.3333, 0.2261], ["Ga", 0.8333, 0.6667, 0.2261], ["Ga", 0.8333, 0.1667, 0.2261], ["N", 0.1667, 0.6667, 0.2401], ["N", 0.3333, 1.0, 0.2401], ["N", 0.1667, 0.1667, 0.2401], ["N", 0.3333, 0.5, 0.2401], ["N", 0.5, 0.8333, 0.2401], ["N", 0.5, 0.3333, 0.2401], ["N", 0.6667, 0.6667, 0.2401], ["N", 0.8333, 1.0, 0.2401], ["N", 0.6667, 0.1667, 0.2401], ["N", 0.8333, 0.5, 0.2401], ["N", 0.0, 0.8333, 0.2401], ["N", 1.0, 0.3333, 0.2401], ["H", 0.3333, 1.0, 0.2623], ["H", 0.1667, 0.1667, 0.2623], ["H", 0.3333, 0.5, 0.2623], ["H", 0.5, 0.8333, 0.2623], ["H", 0.6667, 0.6667, 0.2623], ["H", 0.6667, 0.1667, 0.2623], ["H", 0.8333, 0.5, 0.2623], ["H", 0.0, 0.8333, 0.2623], ["H", 1.0, 0.3333, 0.2623], ["Al", 0.982, 0.7586, 0.6799], ["O", 0.3347, 0.4935, 0.6883], ["O", 0.6869, 0.6667, 0.9065], ["O", 0.6681, 0.6118, 0.8076], ["O", 0.9244, 0.82, 0.7827], ["O", 0.7131, 0.3452, 0.9635], ["O", 0.1781, 0.0234, 0.9062], ["O", 0.2808, 0.6539, 0.9595], ["Al", 0.2541, 0.896, 0.7236], ["O", 0.6831, 0.1529, 0.9106], ["Al", 0.0153, 0.454, 0.9005], ["Ge", 0.174, 0.4516, 0.7576], ["O", 0.1738, 0.9354, 0.7932], ["Al", 0.3305, 0.5432, 0.9388], ["O", 0.9443, 0.5936, 0.696], ["Al", 0.4298, 0.0632, 0.9377], ["O", 0.3858, 0.9014, 0.9225], ["O", 0.1673, 0.8324, 0.8616], ["O", 0.6087, 0.2721, 0.7228], ["O", 0.461, 0.6888, 0.916], ["O", 0.4775, 0.9627, 0.6493], ["O", 0.8991, 0.3706, 0.9313], ["Al", 0.6262, 0.9991, 0.8501], ["Al", 0.3845, 0.2766, 0.7877], ["O", 0.3878, 0.3923, 0.8161], ["Al", 0.9107, 0.4517, 0.7861], ["O", 0.821, 0.1278, 0.9642], ["Ge", 0.8028, 0.1482, 0.686], ["O", 0.6397, 0.0514, 0.7007], ["O", 0.061, 0.5296, 0.8622], ["Al", 0.1593, 0.9786, 0.8662], ["O", 0.1773, 0.1515, 0.6964], ["Al", 0.8156, 0.8393, 0.6613], ["O", 0.7244, 0.8314, 0.9617], ["O", 0.4614, 0.3344, 0.7538], ["O", 0.7076, 0.3851, 0.6547], ["Ge", 0.7012, 0.5419, 0.8786], ["O", 0.9053, 0.0885, 0.7008], ["O", 0.4764, 0.1956, 0.9111], ["O", 0.434, 0.3105, 0.6925], ["Al", 0.0511, 0.7643, 0.7814], ["O", 0.8258, 0.1998, 0.6502], ["O", 0.1717, 0.4658, 0.9141], ["O", 0.3348, 0.599, 0.7504], ["O", 0.9612, 0.9868, 0.6489], ["O", 0.6698, 0.5234, 0.7041], ["O", 0.801, 0.0519, 0.8598], ["O", 0.8652, 0.6422, 0.8645], ["O", 0.3691, 0.828, 0.7105], ["O", 0.5172, 0.501, 0.6502], ["Al", 0.3281, 0.1956, 0.8978], ["Al", 0.5169, 0.5669, 0.8241], ["O", 0.7141, 0.9512, 0.9156], ["O", 0.0222, 0.4697, 0.7526], ["O", 0.1988, 0.1845, 0.7924], ["Al", 0.0358, 0.671, 0.8698], ["O", 0.855, 0.3184, 0.7024], ["O", 0.0159, 0.026, 0.7489], ["Al", 0.473, 0.9698, 0.6859], ["O", 0.2042, 0.3624, 0.9594], ["Al", 0.8249, 0.1286, 0.8954], ["Al", 0.8403, 0.4941, 0.942], ["Al", 0.1905, 0.5038, 0.6682], ["O", 0.3969, 0.8733, 0.7825], ["O", 0.003, 0.9978, 0.9588], ["Al", 0.5881, 0.4211, 0.6743], ["Al", 0.288, 0.3087, 0.6747], ["Al", 0.4834, 0.2009, 0.8422], ["O", 0.1359, 0.8592, 0.6515], ["O", 0.3425, 0.6465, 0.6492], ["O", 0.3434, 0.0487, 0.7475], ["O", 0.996, 0.6155, 0.8002], ["Al", 0.4275, 0.197, 0.7217], ["Al", 0.4866, 0.6359, 0.6662], ["Al", 0.7514, 0.2678, 0.7373], ["Al", 0.6877, 0.686, 0.7146], ["O", 0.1555, 0.8421, 0.9583], ["O", 0.1151, 0.8871, 0.7023], ["Al", 0.9774, 0.3675, 0.8439], ["O", 0.9185, 0.0518, 0.8024], ["O", 0.6016, 0.3609, 0.8616], ["Al", 0.6438, 0.4446, 0.7413], ["Al", 0.1361, 0.2942, 0.9239], ["O", 0.8502, 0.6987, 0.6498], ["Al", 0.7424, 0.2164, 0.9467], ["O", 0.6455, 0.7896, 0.6491], ["O", 0.7762, 0.1545, 0.7585], ["O", 0.1246, 0.7504, 0.7462], ["O", 0.4909, 0.5536, 0.9591], ["O", 0.4517, 0.6799, 0.8168], ["Ge", 0.5099, 0.8189, 0.7938], ["Al", 0.2101, 0.0212, 0.6743], ["Al", 0.1497, 0.6895, 0.943], ["O", 0.6332, 0.9837, 0.8123], ["Al", 0.1994, 0.3176, 0.8141], ["O", 0.7766, 0.4187, 0.7596], ["O", 0.5746, 0.1232, 0.8584], ["O", 0.9687, 0.1462, 0.9173], ["Al", 0.0502, 0.0083, 0.7853], ["O", 0.9995, 0.577, 0.9653], ["O", 0.5619, 0.5805, 0.8618], ["O", 0.1433, 0.3165, 0.7337], ["O", 0.0258, 0.4908, 0.6514], ["O", 0.6682, 0.849, 0.7744], ["O", 0.368, 0.0485, 0.6947], ["Al", 0.3624, 0.657, 0.7145], ["Al", 0.8462, 0.0017, 0.9436], ["Al", 0.6646, 0.6644, 0.9448], ["O", 0.4436, 0.1662, 0.8044], ["O", 0.3232, 0.1437, 0.8607], ["O", 0.6878, 0.6274, 0.7499], ["O", 0.1732, 0.3446, 0.6511], ["O", 0.5564, 0.0785, 0.9626], ["O", 0.3123, 0.1092, 0.9581], ["Al", 0.3494, 0.0015, 0.7841], ["O", 0.7854, 0.6167, 0.9587], ["Al", 0.6367, 0.2625, 0.8903], ["O", 0.8421, 0.8018, 0.6968], ["Al", 0.9518, 0.084, 0.8402], ["Ge", 0.0545, 0.1423, 0.722], ["Al", 0.8739, 0.4383, 0.6735], ["Al", 0.7732, 0.0421, 0.7841], ["Al", 0.7438, 0.7306, 0.7809], ["O", 0.5439, 0.8472, 0.8726], ["O", 0.0454, 0.6326, 0.9105], ["O", 0.1639, 0.4261, 0.7943], ["Al", 0.1437, 0.9852, 0.9433], ["Al", 0.5693, 0.7056, 0.8861], ["O", 0.2902, 0.3178, 0.9089], ["O", 0.8995, 0.2985, 0.8788], ["O", 0.2899, 0.1684, 0.6492], ["O", 0.7309, 0.4431, 0.9075], ["Al", 0.5216, 0.8769, 0.9114], ["O", 0.0298, 0.9946, 0.8505], ["O", 0.1746, 0.5754, 0.7025], ["O", 0.0733, 0.2701, 0.8417], ["O", 0.875, 0.3298, 0.8134], ["Al", 0.0564, 0.5962, 0.7246], ["O", 0.5461, 0.709, 0.7026]]}, "definitions": "The barrier for holes is the channel's valence edge less the insulator's, and that for electrons is the insulator's conduction edge less the channel's. By our own rule, the glass's valence edge passes over one filled level for every 20 anions, which in oxides usually puts it 0.2 to 0.7 eV under the highest, and with nitrogen can put it further. Its conduction edge passes over up to as many empty levels that are spread over fewer than ten atoms.", "run_times": ["r²SCAN and HSE06 on the channel's crystal (4 atoms): 11 s on 16 vCPUs (Intel Xeon).", "melt, quench and vibrations of the glass with PET-MAD, 6 runs (125 atoms): 2,701 to 3,593 s each on 4 vCPUs (AMD EPYC).", "r²SCAN relaxation of the glass in the DFT code, 6 runs (125 atoms): 142 to 636 s each on 16 vCPUs (AMD EPYC, Intel Xeon).", "levels of the glass in the DFT code, once with HSE06 and twice with dielectric-dependent PBE0, 6 runs (125 atoms): 190 to 408 s each on 16 vCPUs (AMD EPYC, Intel Xeon).", "melt and quench of the insulator on the channel with PET-MAD, 10 runs (307 atoms): 1,398 to 2,765 s each on 16 vCPUs (AMD EPYC).", "r²SCAN relaxation of the stack in the DFT code, 10 runs (397 atoms): 320 to 1,260 s each on 16 vCPUs (AMD EPYC, Intel Xeon)."]}